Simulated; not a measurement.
{"formula": "Zr2ZnP", "space_group": "Amm2", "property": "optical response and colour of a metal", "method": {"name": "r²SCAN", "program": "dft", "known_error": "In our tests on 21 metals, its reflectance near 633 nm missed the measured one by 4 percentage points in the median, but by 19 to 28 in copper, TiN and AuAl₂, and in an earlier test by 38 in VN."}, "notes": ["The spectrum is that of independent particles, without local fields or spin–orbit coupling. The free electrons' damping isn't calculated, but taken as 0.1 eV. The transitions between bands are smeared by 0.1 eV, and their lifetimes, which would smooth peaks and dips, are left out.", "A reflectance is a flat surface's at normal incidence, and the colour is that of its mirror reflection in daylight. They and ε are means over polarisations. The film is free-standing and has that mean ε, and the sunlight is AM1.5G. The sphere is far smaller than the wavelength, and a value for a range is a mean over photon energy. The dip is the lowest clear local minimum from 390 to 750 nm, and its place is only rough.", "The lowest plasmon is taken as the first energy at which ε₁ rises through zero with an ε₂ under 2, or under 5 if that zero is sharp. The strongest peak of energy loss can lie far higher. Over 8 eV ε₁ often grazes zero, so the plasmon can be many eV wide, and another zero could have counted. Its energy hasn't been tested against measurement."], "values": {"unscreened_plasma_energy_of_free_electrons_eV": 3.71, "least_unscreened_plasma_energy_over_polarisations_eV": 3.09, "polarisation_of_plasmon_and_onset": "along a", "lowest_plasmon_eV": 17.71, "interband_onset_eV": null, "reflectance_percent": {"450 nm": 43, "550 nm": 43, "633 nm": 49, "650 nm": 50}, "permittivity_at_633_nm": {"ε1": 1.8, "ε2": 16}, "dip_in_reflectance": {"wavelength_nm": 490, "reflectance_percent": 40}, "interband_ε2": {"0.5 eV": 47, "0.75 eV": 24, "1 eV": 20, "1.25 eV": 18, "1.5 eV": 20, "2 eV": 15, "3 eV": 14, "5 eV": 9.8}, "colour_CIELAB": {"L*": 72, "a*": 5, "b*": 1, "C*": 5}, "sunlight_absorbed_by_an_opaque_piece_percent": 50, "daylight_through_a_10_nm_film_percent": 32, "width_of_hyperbolic_range_eV": 0.0, "absorption_of_a_small_sphere_in_water_um2_per_um3": {"400 to 700 nm": 14, "700 to 1350 nm": 5.9}, "mean_interband_ε2_from_800_to_2500_nm": 23}, "structure": {"cell": {"a": 3.743, "b": 3.751, "c": 10.035}, "sites": [["Zr", "2a", 0, 0, 0], ["Zr", "2b", 0.5, 0, 0.2954], ["Zn", "2a", 0, 0, 0.7258], ["P", "2b", 0.5, 0, 0.57]], "relaxed_in": "r²SCAN", "starting_structure": "a calculated one from the Alexandria database"}, "ground_state": {"method": "r²SCAN", "program": "dft", "energy_above_hull_meV_per_atom": 68, "magnetic_order": "none"}, "notes_on_the_results": {"notes": ["The free electrons' plasma energy is 3.71 eV (4.5 along a, 3.1 along b and 3.4 along c). The plasmon is given for light polarised along a, where the crystal conducts best. That polarisation's ε₁ first rises through zero at 1.17 eV, but with an ε₂ of 15 that is too damped to count as a plasmon. The lowest zero that is sharp, or has little loss, is the plasmon at 17.71 eV.", "Up to 8 eV, the mean ε₂ of the transitions between bands has local peaks of 49 at 0.4 eV and 11 at 6.6 eV. For light polarised along a, the ε₂ of the transitions between bands is already over 1 at 0.3 eV, the lowest energy that is looked at, so no onset is given. A clear window, in which it stays under 1 just above the plasmon, is looked for only where the plasmon lies under 5 eV.", "The absorption of a small sphere of it in water has no strong, clear peak between 0.5 and 5 eV, but rises to 49 μm² per μm³ by 5 eV. The sphere's plasmon needs ε₁ near −3.5 and a small ε₂.", "From 4.23 eV to 5.86 eV, ε₁ is negative for one polarisation and positive for another, and that is the widest of several such stretches. But to count as hyperbolic it has to be larger in size than ε₂ in both, and no such range is 0.05 eV wide. Within that stretch it comes nearest at 5.60 eV, where ε is −1.9 + 8.6i along a, 0.18 + 8.2i along b and 3.0 + 9.3i along c."]}, "run_times": {"this_property": ["r²SCAN single point with independent-particle optics (4 atoms, 864 k-points, 432-point k-mesh for the optics, 53 bands, k·p interpolation between the k-points): 19 s on 4 vCPUs (AMD EPYC)."]}}